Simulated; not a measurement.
{"formula": "RuP4", "space_group": "P-1", "property": "the band gap in LAK, TASK, mTASK or HLE17, semilocal stand-ins for a hybrid", "method": {"name": "a meta-GGA made for gaps, starting from the crystal as relaxed in r²SCAN", "program": "VASP 6.6.1", "settings": {"functional": "HLE17"}, "run_in": "HLE17", "in_general": "Each meta-GGA is self-consistent on the ground state's structure and magnetic order, without spin–orbit coupling. Against measured gaps, our mean signed errors for s–p semiconductors and for insulators over 4.5 eV were: TASK +0.1 and −0.5 eV, mTASK +0.4 and +0.5, LAK −0.2 and −2.4, HLE17 −0.3 and −1.7, and r²SCAN −0.6 and −2.5. All were low for oxides with empty d shells, and TASK averaged −0.7 in oxides and fluorides. VASP gives the levels, and our own scripts find the band edges. Any check in GPAW calls Libxc through a wrapper of our own for LAK and HLE17, and makes some of its PAW files afresh.", "caveats": ["HLE17's authors scaled its exchange and correlation empirically, partly to match semiconductors' measured band gaps, and this crystal may have been among those used."]}, "structure": {"cell": {"a": 4.732, "b": 7.17, "c": 7.548, "alpha": 111.1, "beta": 90.37, "gamma": 100.52}, "sites": [["Ru", "1a", 0, 0, 0], ["Ru", "2i", 0.0587, 0.6265, 0.3291], ["P", "2i", 0.1787, 0.1616, 0.7849], ["P", "2i", 0.2059, 0.7042, 0.8759], ["P", "2i", 0.273, 0.4272, 0.4508], ["P", "2i", 0.3409, 0.914, 0.5625], ["P", "2i", 0.3912, 0.1691, 0.2316], ["P", "2i", 0.4016, 0.6317, 0.0993]], "relaxed_in": "r²SCAN", "starting_structure": "a measured one from the Crystallography Open Database"}, "values": {"band_gap_in_HLE17_in_eV": 1.33, "excess_of_the_least_direct_gap_over_the_band_gap_in_HLE17_in_eV": 0.18}, "notes_on_the_results": {"notes": ["Band gap in HLE17, by VASP, on the structure that r²SCAN gave: 1.33 eV, indirect, from a point near k = (−0.34, 0.04, 0.02) to a point near k = (−0.18, 0.04, 0.37). The least direct gap is 1.51 eV, at a point near k = (−0.23, 0.27, 0.24). Here k is in the reciprocal axes of the conventional cell.", "Band gap in r²SCAN itself, by our DFT code in the ground state: 1.31 eV, indirect, from a point near k = (−0.23, 0.37, 0.23) to a point near k = (−0.18, 0.06, 0.36)."]}, "run_times": {"this_calculation": ["VASP, HLE17 ground state and band-edge search (15 atoms, 45 k-points): 16 min on 16 vCPUs (AMD EPYC)."]}}